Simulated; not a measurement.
{"material": "amorphous P₀.₈Y₀.₂O₂.₃ on GaN", "family": "amorphous insulators on GaN and silicon carbide", "design": {"channel": "GaN", "host": "P", "guest": "Y", "share": 0.2, "nitrogen": 0}, "what": "one cell of amorphous P₀.₈Y₀.₂O₂.₃", "formula": "Y7O78P27", "method": "Quenched from the melt with the learned potential PET-MAD, which also gave the vibrations, and relaxed with its cell in r²SCAN (our DFT code). The gap with vibrations is from one snapshot, so its difference from the gap at rest is noisy. A gap is at Γ. It passes over one filled level for every 20 anions, and up to as many empty ones that are spread over fewer than ten atoms. The optical permittivity is from r²SCAN in VASP.", "check_against_measurements": {"summary": "Barriers for holes were compared with 18 photoemission values from three groups, mostly of simple oxides on GaN. A change of insulator within one group's values was 0.63 eV off, against 1.03 eV for predicting no change, but among the metal oxides alone it was hardly better than predicting no change. Barriers for electrons failed the same check (1.6 eV off, no better than no change), and oxynitrides, the interface's own dipole and the other properties are unchecked.", "properties": {"barrier for holes": {"bar": "missed, with an error in a change of 0.63 eV, where 0.5 was allowed and predicting no change gives 1.03", "least_change_taken_as_resolved": "0.65 eV"}}, "failed": {"barrier for electrons": "an error in a change of 1.63 eV, against a bar of 0.50 and 1.60 for predicting no change"}}, "known_limit": "Against 12 measured cases on GaN and SiC, ten of this method's conduction edges were within about 0.8 eV, as often high as low. MgO's was about 3 eV too low, and that of an oxide of Al and Ti 1.5 eV too high. So a change in the barrier for electrons between insulators was no better than predicting none.", "caveats": ["By our own rule, a cell is partly crystallised if its cations' strongest Bragg peak is over half a perfect crystal's. Glassy ones have 0.15 to 0.4 of it, and some lie between.", "The hybrid's gaps of these glasses can miss those of real films by about 2 eV either way. Silica's is 9.9 eV against a measured 8.9 (Afanas'ev and Stesmans, 2000), and MgO's barriers on GaN are 2.3 eV for holes and 0.1 for electrons, against a measured 1.2 and 2.8 (Supardan and colleagues, 2019)."], "quench_ps": 14.1, "partly_crystallised": false, "density_g_cm3": 2.243, "optical_permittivity_zz": 2.097, "gap_ev": {"r2scan": 5.371, "hse06": 6.481, "dielectric_dependent_pbe0": 9.633, "dielectric_dependent_pbe0_with_vibrations": 9.722}, "cations": {"P": {"anions_around": 4.0, "median_bond_angstrom": 1.544}, "Y": {"anions_around": 6.286, "median_bond_angstrom": 2.292}}, "largest_force_left_ev_angstrom": 0.033, "structure_from_learned_potential": {"lattice_angstrom": [[12.612, 0.0, 0.0], [0.0, 12.612, 0.0], [0.0, 0.0, 12.612]], "sites_fractional": [["O", 0.7796, 0.6598, 0.28], ["O", 0.0766, 0.7828, 0.3119], ["O", 0.3935, 0.4188, 0.1732], ["P", 0.0184, 0.4691, 0.3684], ["O", 0.9962, 0.1253, 0.074], ["O", 0.138, 0.0352, 0.8524], ["P", 0.084, 0.1211, 0.8004], ["O", 0.3418, 0.7182, 0.996], ["O", 0.0721, 0.115, 0.5265], ["O", 0.0508, 0.634, 0.9718], ["O", 0.4231, 0.5912, 0.6688], ["O", 0.9059, 0.7092, 0.4329], ["O", 0.6143, 0.2512, 0.4327], ["O", 0.1537, 0.4926, 0.5824], ["O", 0.9413, 0.5538, 0.314], ["Y", 0.6916, 0.678, 0.119], ["P", 0.8397, 0.8972, 0.5996], ["O", 0.2226, 0.3205, 0.17], ["O", 0.5024, 0.8394, 0.9586], ["Y", 0.0617, 0.2608, 0.1787], ["O", 0.6901, 0.5072, 0.0969], ["P", 0.1867, 0.5642, 0.4912], ["P", 0.2739, 0.4192, 0.1243], ["P", 0.0189, 0.8215, 0.2186], ["O", 0.8996, 0.7862, 0.6238], ["O", 0.4424, 0.341, 0.5018], ["O", 0.0899, 0.1539, 0.3273], ["O", 0.8802, 0.3193, 0.9361], ["P", 0.9001, 0.0775, 0.0244], ["O", 0.5421, 0.6688, 0.4506], ["O", 0.8215, 0.4499, 0.6171], ["O", 0.1465, 0.1869, 0.7061], ["P", 0.5512, 0.7353, 0.3541], ["O", 0.3589, 0.8006, 0.5427], ["O", 0.9883, 0.2745, 0.6109], ["O", 0.0373, 0.7546, 0.1208], ["Y", 0.8077, 0.8821, 0.8705], ["O", 0.6974, 0.7756, 0.962], ["P", 0.1286, 0.0858, 0.4145], ["O", 0.8693, 0.6588, 0.0634], ["O", 0.1303, 0.5223, 0.3821], ["P", 0.6213, 0.4154, 0.0663], ["O", 0.2919, 0.7357, 0.7168], ["O", 0.5042, 0.4782, 0.3302], ["O", 0.1424, 0.6748, 0.5059], ["Y", 0.9966, 0.451, 0.6463], ["P", 0.0059, 0.3273, 0.9111], ["P", 0.4272, 0.8703, 0.473], ["P", 0.3531, 0.0844, 0.3916], ["O", 0.7307, 0.8579, 0.5446], ["O", 0.9452, 0.805, 0.9492], ["O", 0.0326, 0.2075, 0.8724], ["Y", 0.0516, 0.8168, 0.4882], ["O", 0.4399, 0.1501, 0.4471], ["P", 0.6519, 0.9091, 0.4622], ["P", 0.2882, 0.8441, 0.654], ["O", 0.6354, 0.4977, 0.5606], ["O", 0.8839, 0.3102, 0.139], ["O", 0.857, 0.9866, 0.1038], ["O", 0.8025, 0.7269, 0.7843], ["O", 0.9479, 0.6127, 0.6968], ["O", 0.2925, 0.5753, 0.8244], ["O", 0.785, 0.5469, 0.4407], ["O", 0.303, 0.5601, 0.4664], ["P", 0.6218, 0.8658, 0.0016], ["P", 0.5002, 0.2647, 0.4303], ["O", 0.8934, 0.8469, 0.2387], ["O", 0.121, 0.9686, 0.4094], ["O", 0.5319, 0.6526, 0.0199], ["O", 0.8054, 0.161, 0.0277], ["O", 0.029, 0.3818, 0.2904], ["O", 0.671, 0.0168, 0.4295], ["O", 0.0347, 0.9456, 0.1926], ["P", 0.0461, 0.1756, 0.6276], ["O", 0.7069, 0.3213, 0.0339], ["Y", 0.222, 0.5873, 0.9859], ["O", 0.5394, 0.4168, 0.9858], ["O", 0.4478, 0.8183, 0.3639], ["O", 0.624, 0.8571, 0.1203], ["O", 0.993, 0.0952, 0.7108], ["O", 0.2464, 0.1229, 0.4467], ["O", 0.4542, 0.6952, 0.8343], ["O", 0.7648, 0.6397, 0.613], ["P", 0.8544, 0.6841, 0.6884], ["O", 0.0635, 0.3445, 0.0117], ["O", 0.8105, 0.9475, 0.702], ["P", 0.8515, 0.6268, 0.3671], ["O", 0.1776, 0.8605, 0.6133], ["P", 0.3672, 0.6409, 0.7601], ["O", 0.2244, 0.5251, 0.1548], ["O", 0.3658, 0.9733, 0.4555], ["O", 0.4554, 0.2869, 0.309], ["O", 0.0199, 0.3986, 0.8187], ["O", 0.9733, 0.4421, 0.4735], ["P", 0.966, 0.707, 0.0147], ["P", 0.4562, 0.7211, 0.9611], ["Y", 0.4663, 0.5163, 0.5098], ["P", 0.4833, 0.3939, 0.2513], ["O", 0.6619, 0.9636, 0.9448], ["P", 0.7495, 0.5236, 0.5599], ["O", 0.5806, 0.3651, 0.1791], ["O", 0.644, 0.8223, 0.3725], ["O", 0.9025, 0.0294, 0.9174], ["O", 0.9152, 0.9448, 0.5227], ["O", 0.5377, 0.893, 0.5241], ["O", 0.3481, 0.0714, 0.2779], ["P", 0.8216, 0.2846, 0.0437], ["O", 0.351, 0.93, 0.6986], ["O", 0.2864, 0.4229, 0.0049], ["P", 0.91, 0.9723, 0.2165], ["O", 0.5573, 0.6925, 0.2468], ["O", 0.8839, 0.0504, 0.2959]]}, "structure_after_r2scan": {"lattice_angstrom": [[12.166, 0.126, -0.089], [0.126, 13.034, -0.011], [-0.089, -0.011, 12.638]], "sites_fractional": [["O", 0.7714, 0.6581, 0.2874], ["O", 0.1001, 0.7883, 0.3105], ["O", 0.3861, 0.4389, 0.188], ["P", 0.0203, 0.4659, 0.3698], ["O", 0.983, 0.1235, 0.0891], ["O", 0.0058, 0.9899, 0.7867], ["P", 0.025, 0.0965, 0.7636], ["O", 0.3328, 0.7199, 0.9906], ["O", 0.0523, 0.1275, 0.4992], ["O", 0.0436, 0.6448, 0.9634], ["O", 0.4174, 0.5905, 0.6667], ["O", 0.9174, 0.7073, 0.4268], ["O", 0.6218, 0.2561, 0.4304], ["O", 0.1686, 0.5058, 0.5788], ["O", 0.9334, 0.5449, 0.3177], ["Y", 0.6865, 0.6796, 0.1206], ["P", 0.8477, 0.8864, 0.6029], ["O", 0.2239, 0.3284, 0.1642], ["O", 0.4954, 0.8353, 0.9518], ["Y", 0.0622, 0.2637, 0.1737], ["O", 0.6852, 0.5105, 0.1036], ["P", 0.1948, 0.5723, 0.4844], ["P", 0.2686, 0.4281, 0.1243], ["P", 0.0325, 0.8179, 0.2183], ["O", 0.9161, 0.7812, 0.6262], ["O", 0.4491, 0.35, 0.5043], ["O", 0.0982, 0.1466, 0.3054], ["O", 0.8713, 0.2833, 0.9306], ["P", 0.8781, 0.0804, 0.0477], ["O", 0.54, 0.6738, 0.4489], ["O", 0.8367, 0.4575, 0.6262], ["O", 0.1333, 0.1183, 0.6925], ["P", 0.5435, 0.7405, 0.3541], ["O", 0.361, 0.8145, 0.5521], ["O", 0.0902, 0.2902, 0.5999], ["O", 0.0479, 0.7429, 0.1275], ["Y", 0.8135, 0.887, 0.8736], ["O", 0.6991, 0.7763, 0.9572], ["P", 0.1275, 0.0868, 0.4016], ["O", 0.8669, 0.6662, 0.0701], ["O", 0.1294, 0.5276, 0.3811], ["P", 0.6148, 0.4245, 0.0668], ["O", 0.2841, 0.7339, 0.7123], ["O", 0.5199, 0.4777, 0.3346], ["O", 0.1535, 0.6811, 0.4998], ["Y", 0.0185, 0.4481, 0.6465], ["P", 0.9995, 0.2901, 0.8978], ["P", 0.4299, 0.8796, 0.4811], ["P", 0.3603, 0.0905, 0.399], ["O", 0.7454, 0.8438, 0.5339], ["O", 0.9446, 0.82, 0.9755], ["O", 0.0263, 0.1723, 0.8594], ["Y", 0.0603, 0.8203, 0.4823], ["O", 0.4405, 0.1645, 0.4531], ["P", 0.6606, 0.9016, 0.4597], ["P", 0.2845, 0.8451, 0.6623], ["O", 0.6421, 0.5121, 0.5796], ["O", 0.8861, 0.3229, 0.1289], ["O", 0.8427, 0.9905, 0.1269], ["O", 0.8444, 0.7284, 0.8], ["O", 0.9775, 0.6108, 0.6959], ["O", 0.2829, 0.5792, 0.8216], ["O", 0.789, 0.5591, 0.4563], ["O", 0.3128, 0.5655, 0.4513], ["P", 0.6186, 0.8619, 0.9972], ["P", 0.5038, 0.2734, 0.432], ["O", 0.9027, 0.8414, 0.2433], ["O", 0.1265, 0.9735, 0.4062], ["O", 0.5298, 0.6558, 0.0173], ["O", 0.7836, 0.1668, 0.0618], ["O", 0.0356, 0.3813, 0.292], ["O", 0.6814, 0.0057, 0.4289], ["O", 0.0409, 0.9365, 0.184], ["P", 0.0614, 0.1823, 0.6063], ["O", 0.7018, 0.3337, 0.0256], ["Y", 0.217, 0.5921, 0.985], ["O", 0.528, 0.4319, 0.9877], ["O", 0.4404, 0.8274, 0.3715], ["O", 0.6189, 0.8518, 0.1156], ["O", 0.9523, 0.1552, 0.6706], ["O", 0.245, 0.1266, 0.4454], ["O", 0.4504, 0.6919, 0.8313], ["O", 0.7792, 0.6426, 0.6347], ["P", 0.8824, 0.6842, 0.699], ["O", 0.0677, 0.3072, 0.9935], ["O", 0.8002, 0.9303, 0.7008], ["P", 0.852, 0.627, 0.3713], ["O", 0.1724, 0.8656, 0.6157], ["P", 0.3597, 0.6405, 0.7565], ["O", 0.2047, 0.5265, 0.1505], ["O", 0.3783, 0.9874, 0.4719], ["O", 0.4527, 0.2976, 0.3118], ["O", 0.0056, 0.359, 0.8049], ["O", 0.9805, 0.4365, 0.4761], ["P", 0.9643, 0.7145, 0.0218], ["P", 0.451, 0.7217, 0.9559], ["Y", 0.4748, 0.5204, 0.51], ["P", 0.4844, 0.4005, 0.2556], ["O", 0.6546, 0.9584, 0.9436], ["P", 0.7606, 0.5344, 0.5758], ["O", 0.5759, 0.3671, 0.1755], ["O", 0.6423, 0.8212, 0.3685], ["O", 0.8692, 0.039, 0.9396], ["O", 0.9256, 0.9405, 0.5345], ["O", 0.5481, 0.8898, 0.5286], ["O", 0.3634, 0.0686, 0.2871], ["P", 0.8142, 0.2833, 0.0441], ["O", 0.3452, 0.9211, 0.7223], ["O", 0.2897, 0.4342, 0.0068], ["P", 0.9167, 0.9642, 0.2268], ["O", 0.5416, 0.7017, 0.2456], ["O", 0.9036, 0.0312, 0.3167]]}, "run_times": ["r²SCAN and HSE06 on the channel's crystal in our DFT code (4 atoms): 11 s on 16 vCPUs (Intel Xeon).", "melt, quench and vibrations of the glass with PET-MAD, 6 runs (112 atoms): 2,803 to 3,543 s each on 4 vCPUs (AMD EPYC).", "r²SCAN relaxation of the glass in our DFT code, 6 runs (112 atoms): 217 to 678 s each on 16 vCPUs (AMD EPYC).", "levels of the glass in our DFT code, once with HSE06 and twice with dielectric-dependent PBE0, 6 runs (112 atoms): 293 to 518 s each on 16 vCPUs (AMD EPYC, Intel Xeon).", "melt and quench of the insulator on the channel with PET-MAD, 10 runs (289 atoms): 969 to 1,765 s each on 16 vCPUs (AMD EPYC, Intel Xeon).", "r²SCAN relaxation of the stack in our DFT code, 10 runs (379 atoms): 657 to 1,881 s each on 16 vCPUs (Intel Xeon)."]}